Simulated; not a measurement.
{"material": "amorphous Si₅₀Ca₂₉B₂₁ oxide", "nominal_atomic_percent": {"B": 8.06, "Ca": 11.13, "O": 61.61, "Si": 19.19}, "how_its_cells_were_made": "The learned potential PET-MAD-S 1.6 cooled 6 melts of about 99 atoms (starting temperature 3700 to 4400 K) at 100 to 120 K/ps, with its pressure corrected to DFT's, to 45% of their starting temperature, and then to 300 K in a few ps. VASP, in r²SCAN+rVV10 without spin, then relaxed each glass's atoms and volume at 0 K. Springs kept the hot anions from pairing. So fast a quench leaves more disorder than a real glass has, and the composition may really crystallise or unmix.", "cell": "Number 4 of 6. One cell's values scatter about the glass's.", "atoms_in_the_cell": {"B": 8, "Ca": 11, "O": 61, "Si": 19}, "structure": {"method": "A learned potential's quench, last relaxed in r²SCAN+rVV10 by our DFT code.", "cubic_cell_side_angstrom": 11.32, "positions_angstrom": {"B": [[1.5, 7.57, 7.87], [1.55, 0.22, 6.27], [10.89, 0.74, 2.45], [5.88, 7.72, 5.16], [10.86, 4.51, 0.49], [3.38, 9.55, 1.82], [8.29, 7.2, 11.05], [4.77, 3.08, 10.35]], "Ca": [[0.22, 2.46, 5.31], [7.45, 6.24, 8.83], [2.1, 2.2, 8.44], [6.06, 3.1, 7.75], [10.78, 9.97, 6.97], [11.13, 7.36, 10.08], [7.75, 4.23, 0.48], [0.8, 9.38, 3.73], [10.22, 6.57, 2.4], [7.5, 1.64, 5.03], [8.26, 9.32, 4.35]], "O": [[10.0, 8.19, 5.55], [10.7, 9.34, 0.18], [9.7, 5.72, 4.45], [0.37, 0.1, 1.47], [7.45, 1.38, 7.32], [10.68, 4.97, 8.78], [1.5, 6.28, 8.48], [9.98, 3.77, 11.01], [2.69, 1.11, 6.06], [0.17, 3.83, 1.5], [7.33, 6.25, 11.1], [2.15, 9.21, 2.07], [2.4, 5.26, 2.26], [6.54, 10.28, 8.07], [2.89, 6.07, 4.9], [4.28, 3.14, 9.12], [9.45, 2.97, 4.61], [4.69, 10.89, 5.31], [11.32, 0.81, 3.7], [8.37, 1.42, 10.34], [5.84, 8.83, 4.35], [6.3, 5.26, 7.12], [5.25, 2.15, 5.69], [8.72, 7.77, 0.96], [8.91, 7.57, 9.9], [7.07, 1.36, 1.16], [1.66, 10.25, 10.63], [8.42, 10.56, 6.12], [9.63, 1.17, 1.98], [3.94, 9.42, 0.54], [9.16, 11.08, 8.49], [8.37, 10.4, 1.02], [9.95, 9.03, 2.74], [1.36, 10.36, 5.69], [4.89, 7.36, 6.01], [4.59, 0.71, 7.74], [5.93, 0.39, 10.12], [7.44, 4.45, 4.86], [1.18, 4.14, 3.92], [10.94, 5.84, 0.38], [4.26, 10.18, 2.73], [2.34, 2.49, 1.92], [7.04, 7.03, 5.09], [1.68, 2.39, 10.58], [10.15, 2.36, 8.76], [1.19, 3.79, 7.19], [8.17, 4.16, 9.17], [3.24, 8.7, 4.61], [8.7, 6.1, 6.72], [4.1, 3.11, 0.21], [0.75, 6.93, 3.63], [0.61, 0.8, 7.08], [10.84, 0.34, 10.3], [8.7, 4.59, 2.44], [2.49, 7.8, 6.96], [7.67, 0.06, 3.42], [6.21, 2.9, 10.53], [4.01, 10.22, 9.42], [3.41, 0.63, 0.19], [0.01, 6.02, 6.44], [0.58, 8.45, 8.23]], "Si": [[5.28, 11.02, 8.8], [1.57, 3.84, 2.31], [8.88, 4.33, 4.0], [9.99, 6.62, 5.79], [8.19, 0.43, 1.97], [9.65, 0.97, 9.46], [7.84, 11.16, 7.47], [0.29, 10.72, 0.03], [3.3, 7.45, 5.65], [1.8, 5.75, 3.74], [0.59, 5.15, 7.7], [9.7, 3.81, 9.37], [4.32, 0.94, 6.1], [3.26, 10.47, 10.86], [4.45, 9.73, 4.24], [6.86, 1.44, 10.88], [7.29, 5.63, 5.96], [9.43, 9.21, 1.23], [2.78, 2.14, 0.35]]}}, "density": {"method": "The volume that VASP's r²SCAN+rVV10 gave after the learned potential's quench.", "known_error": "It was 4% from the measured density (root mean square) in 45 oxide glasses and dense films.", "g_per_cm3": 2.33}, "thermal_conductivity": {"method": "Calculated by the harmonic theory of Allen and Feldman, in r²SCAN+rVV10 without spin, by our plane-wave PAW DFT code. That relaxed the cell's atoms again at its volume, to 0.003 eV/Å, and found its force constants by perturbation theory, at 500 eV and Γ. They were interpolated to 4×4×4 wavevectors, with the long-ranged forces of the Born charges. A mode's diffusivity sums its couplings to the others by the heat flux, and we gave that sum's delta function a Gaussian's standard deviation of 1.4 meV, which is four spacings of the lower half of the modes. The modes have Bose–Einstein statistics, and the structure is frozen at every temperature. Anharmonicity, the long free paths of sound waves, any electrons' heat and a film's interfaces are left out.", "known_error": "It usually reads low, and it failed its check on films. For about 55 bulk oxide glasses at room temperature, it gave a median 0.8 of the measured value, and 0.65 to 1.1 for eight in ten. About a quarter of those were measured as diffusivities, which we multiplied by our own heat capacities. For 19 oxide and nitride films the median was 0.8 too, but that range was 0.5 to 1.6, and it predicted the changes between one laboratory's films no better than assuming none. In–Zn and In–Ga–Zn oxides read 0.45 to 0.75, and no oxide of Hf or Zr could be checked. Other temperatures are nearly unchecked, and the cold values can be much lower still, as Si₃N₄'s was at 100 K.", "at_300_k_w_per_m_k": 0.634, "along_x_y_and_z_at_300_k_w_per_m_k": [0.632, 0.552, 0.719], "by_temperature_w_per_m_k": {"100 K": 0.359, "150 K": 0.472, "200 K": 0.545, "250 K": 0.596, "300 K": 0.634, "400 K": 0.686, "500 K": 0.719, "600 K": 0.741}}, "dielectric_response": {"method": "Perturbation theory in r²SCAN+rVV10 by our DFT code, on a shifted 2×2×2 mesh, with the ions' part from the harmonic modes at Γ. One soft mode can dominate that part in a cell.", "known_error": "These weren't themselves checked against measurements. In 356 oxide cells both constants were a median 2% above those of a method in VASP, whose static constant erred by about 25% against measured oxides. That one was 1.6 to 1.8 times too high for five of nine films with much La or Zr, and only 0.4 to 0.6 of the four highest measured constants, those of Nb₂O₅, SrTa₂O₆, LaLuO₃ and a bismuth borate.", "electronic_dielectric_constant": 2.32, "static_dielectric_constant": 6.63, "mean_born_charges_e": {"B": 2.04, "Ca": 2.28, "O": -1.64, "Si": 3.07}}, "run_times": ["r²SCAN+rVV10 relaxation, perturbation theory with a field and Allen–Feldman sums in our DFT code (99 atoms): 499 s on 16 vCPUs (AMD EPYC)."]}